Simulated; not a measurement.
{"formula": "Li4Ce3Se8", "space_group": "R-3m", "property": "band gap", "method": {"name": "HSE06, without phonons or spin–orbit coupling, but for the values that name the coupling", "program": "dft", "known_error": "In our three tests on gaps that end in an empty f level, HSE06 without spin–orbit coupling lay 0 to 1.1 eV above the measured optical gap."}, "notes": ["Coordinates of k are in the reciprocal axes of the conventional cell.", "The remaining notes are on the crystal's structure and ground state.", "r²SCAN leaves the 4f electron of trivalent Ce at the Fermi level, which can make an insulator a metal. A partly filled 4f shell has several states in r²SCAN, and a calculation can end in one that is up to 0.1 eV per atom above the lowest."], "caution": "The crystal's structure or ground state is in some doubt; see the notes after the results.", "values": {"band_gap_eV": 1.69, "gap_type": "indirect", "valence_top_at": "zone-boundary point k = (0, 0.5, 1)", "conduction_bottom_at": "zone-boundary point k = (0, 0, 1.5)", "least_direct_gap_eV": 1.75, "least_direct_gap_at": "zone-boundary point k = (0, 0.5, 1)", "band_gap_with_spin_orbit_eV": 1.63}, "structure": {"cell": {"a": 8.235, "c": 20.144}, "sites": [["Li", "3a", 0, 0, 0], ["Li", "3b", 0, 0, 0.5], ["Li", "6c", 0, 0, 0.3666], ["Ce", "9d", 0.5, 0, 0.5], ["Se", "6c", 0, 0, 0.2441], ["Se", "18h", 0.1642, 0.8358, 0.0881]], "relaxed_in": "r²SCAN+rVV10", "starting_structure": "a calculated one from the Alexandria database"}, "ground_state": {"method": "r²SCAN+rVV10", "program": "dft", "energy_above_hull_meV_per_atom": 124, "band_gap_eV": 0.92, "magnetic_order": "none"}, "notes_on_the_results": {"notes": ["The gap with spin–orbit coupling is HSE06's, less the 0.06 eV that the coupling takes from the gap in r²SCAN on this structure.", "The remaining notes are on the crystal's structure and ground state.", "Its Ce comes out tetravalent, with no moment, which is doubtful in a compound without N, O, F or Cl: in our tests Ce was trivalent in all 30 such compounds that had a gap and a measured structure, though most of their formulas ask for that. So the real crystal, if it exists, may have moments on Ce, and then a narrower gap or none, whatever the method's usual error."]}, "run_times": {"this_property": ["HSE06 single point with band energies (15 atoms, 50 k-points, bands at 2 k-points): 98 s on 16 vCPUs (AMD EPYC).", "r²SCAN single point, 2 runs (15 atoms): 4 s (3×3×3 k-mesh) and 8 s (5×5×5 k-mesh) on 4 vCPUs (AMD EPYC).", "r²SCAN single point with band energies (15 atoms, 4×4×4 k-mesh, bands at 62 k-points): 16 s on 16 vCPUs (Intel Xeon).", "r²SCAN single point with band energies, 2 runs (15 atoms, 4×4×4 k-mesh): 9 s (bands at 11 k-points) and 13 s (bands at 27 k-points) on 4 vCPUs (AMD EPYC).", "r²SCAN+SOC single point with band energies (15 atoms, 50 k-points, with a search for the band edges over many further k-points): 10 s on 16 vCPUs (AMD EPYC).", "Together these used 35 vCPU-minutes.", "Of these, the runs added for a study of the band edges with spin–orbit coupling (methods run: r²SCAN, r²SCAN+SOC) used 9.2 vCPU-minutes.", "A calculation may also rest on runs that weren't added for it."]}}